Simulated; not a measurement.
{"formula": "LiMnAlH6", "space_group": "P2_1/c", "property": "refractive index and optical absorption", "method": {"name": "r²SCAN by independent particles, moved to HSE06's gap, without excitons, local fields, phonons or spin–orbit coupling", "program": "dft", "known_error": "We have no test on magnets, and in our tests on 54 other crystals with direct gaps over 1.2 eV, it missed the refractive index measured below the gap by 3% on average."}, "notes": ["The onsets share the error of HSE06's gap. In our tests on 44 magnetic insulators of 3d metals, HSE06 missed the measured gap, mostly an edge of absorption, by 0.7 eV on average, and was usually too wide.", "Coordinates of k are in the reciprocal axes of the conventional cell.", "The remaining notes are on the crystal's structure and ground state.", "r²SCAN can choose the wrong magnetic order, or give one to a crystal that really has none."], "caution": "Some of these results are doubtful; see the notes after them.", "values": {"refractive_index_at_long_wavelengths": 2.12, "electronic_permittivity": 4.51, "refractive_index_at_589_nm": 2.27, "refractive_index_at_589_nm_by_polarisation": {"along c": 2.0, "along a": 2.37, "along b": 2.42}, "birefringence_at_long_wavelengths": 0.279, "birefringence_at_589_nm": 0.42, "abbe_number": null, "onset_of_direct_absorption_at_1_per_μm_eV": 2.72, "onset_above_band_gap_eV": 0.03, "onset_of_direct_absorption_at_10_per_μm_eV": 2.76, "direct_absorption_at_589_nm_per_μm": 0, "efficiency_of_an_ideal_solar_cell_0.5_μm_thick_by_direct_absorption_percent": 8.3}, "structure": {"cell": {"a": 4.363, "b": 7.385, "c": 8.888, "beta": 91.27}, "sites": [["Li", "4e", 0.2421, 0.2264, 0.0042], ["Mn", "4e", 0.2269, 0.5904, 0.7498], ["Al", "4e", 0.2662, 0.5737, 0.2425], ["H", "4e", 0.0399, 0.0718, 0.6242], ["H", "4e", 0.0462, 0.0434, 0.1338], ["H", "4e", 0.112, 0.7399, 0.6278], ["H", "4e", 0.3914, 0.7377, 0.8612], ["H", "4e", 0.3923, 0.062, 0.361], ["H", "4e", 0.4974, 0.0564, 0.8694]], "relaxed_in": "r²SCAN", "starting_structure": "a calculated one from the Alexandria database"}, "ground_state": {"method": "r²SCAN", "program": "dft", "energy_above_hull_meV_per_atom": 31, "magnetic_order": "antiferromagnetic", "kind_of_order_is_decided_in_this_method": false}, "notes_on_the_results": {"notes": ["Every transition is moved up by 1.81 eV, which makes the least direct gap 2.72 eV, as in HSE06. The band gap in HSE06 is 2.69 eV, and without phonons nothing is absorbed between the two.", "The transition across r²SCAN's least direct gap, at a point near k = (0.5, 0.43, 0), is weak: its Kane energy 2|p|²/m is 0.06 eV, as a mean over polarisations. Several states lie at each end, and the Kane energy is summed over those at one end. No transition at that point up to 3.0 eV higher has a mean Kane energy of 1 eV. But absorption is strong just above that gap, so the transition across the least direct gap doesn't describe the edge.", "Some polarisation reaches 1 per μm at 2.72 eV, and at 3.09 eV all of them do, a spread of 0.37 eV. The first polarisation lies along b and the last along c, 90° apart.", "Up to 10 eV, the mean ε₂, smoothed by 0.1 eV, has 6 peaks, of which the lowest in energy and the most prominent are 4.3 at 3.1 eV, 1.3 at 3.8 eV, 2.3 at 5.6 eV and 7.6 at 8.2 eV.", "The mean index rises by 0.2288 from 656 to 486 nm, for an Abbe number of 5.6, which doesn't count, since the crystal absorbs at or near those wavelengths.", "Sunlight (AM1.5G) offers 4.1 mA/cm² above the band gap of 2.69 eV, of which a film 500 nm thick on a mirror, with no reflection at its front, absorbs 3.8. With only the radiative loss of a perfect absorber with that gap, a film's efficiency would be 8.3%. That is as uncertain as the absorption near the edge.", "The shift exceeds the gap that it corrects, so the strength of the absorption near the edge is uncertain. Where that absorption is strong, the index is uncertain too, even at long wavelengths. In a magnet one shift for all transitions is crude, and those within an ion's own shell, which colour many such crystals, are missing.", "The remaining notes are on the crystal's structure and ground state.", "The crystal's relaxation began in space group P-31c with 18 atoms in the primitive cell, and didn't keep that symmetry.", "Without a U, the gap in r²SCAN of a compound with moments on an open d shell can be several times too narrow."]}, "run_times": {"this_property": ["HSE06 single point with band energies (36 atoms, 45 k-points, bands at 12 k-points, spin-polarised): 65 s on 16 vCPUs (AMD EPYC).", "r²SCAN single point with independent-particle optics (36 atoms, 144 k-points, 72-point k-mesh for the optics, 151 bands, k·p interpolation between the k-points, spin-polarised): 66 s on 16 vCPUs (AMD EPYC).", "r²SCAN single point with independent-particle optics (36 atoms, 144 k-points, 1 k-point for the optics, 63 empty bands, spin-polarised): 2.1 min on 16 vCPUs (Intel Xeon).", "Together these used 69 vCPU-minutes."]}}